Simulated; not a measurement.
{"conductor": "TiN (rock salt)", "boundary": "Σ17 (530)[001] symmetric tilt boundary", "disorientation_deg": 28.1, "series": ["The resistance of grain boundaries in TiN (rock salt): symmetric tilt about [001]", "The resistance of the Σ17 (530)[001] symmetric tilt boundary in cubic conductors"], "method": "Landauer transmission at zero bias between two semi-infinite perfect crystals, from plane-wave PAW DFT in our DFT code, in r²SCAN, PBEsol and LAK (the meta-GGA of Lebeda, Aschebrock and Kümmel), all on one structure. The junction's potential comes from a slab of 260 atoms, with about 15 Å or more of each crystal, k-points that span 57 Å or more, Fermi–Dirac occupations at 300 K and no search for lower electronic states. Each crystal's potential comes from a bulk run of its own. The plane waves fade out smoothly around 510 eV in r²SCAN, 480 eV in PBEsol and 570 eV in LAK. The conductance per area, G, is averaged over the electrons' energies at 300 K, with the atoms at rest, and is summed over 215 inequivalent k-points in r²SCAN, which the program refined. With G₁ and G₂ the perfect crystals' ballistic conductances, the specific resistance is 1/G − (1/G₁ + 1/G₂)/2, a formula that takes the arriving electrons' directions to be randomised. 1 fΩ m² is 10⁻¹⁵ Ω m². In r²SCAN, PBEsol and LAK we left out the program's second self-consistent run, at 300 K and on refined k-points.", "structure_found_by": "The clean boundary is flat, ordered and at 0 K. 770 trials on interatomic potentials, ranked by the learned potential PET-MAD, proposed its forms, at the crystal's own composition. r²SCAN relaxed the best in a periodic bicrystal, whose boundaries are about 12 Å apart, and this is the lowest that ended soundly, or the simplest that ties with it. It was then set between two perfect crystals at r²SCAN's lattice, which were held at the offset of that bicrystal's grains, and r²SCAN relaxed the 18 Å between them again, in a slab with about 7 Å or more of each.", "tests": "On 15 ordered grain boundaries in 11 conductors, 25 Å of each crystal in the slab changed the resistance by at most 0.5%. Relaxing a region about 10 Å thicker around each of those boundaries changed its resistance by at most 2%. As a second code, SIESTA with TBtrans repeated 200 of our smaller ordered boundaries in PBEsol, on the same structures and by the same formula. Of those, 95 had a guest, and 183 were drawn at random. It gave no result on 2 more. Our DFT code's whole resistance differed from SIESTA's by a median 1.3%, and by at most 20%.", "lab_check": "We found no usable measurement of the resistance of a boundary or fault in such a compound. On elemental metals' clean boundaries this method missed its lab check, as in earlier studies, since real polycrystals resisted up to several times as much.", "doubts": ["Some of these results are doubtful; see the notes after them."], "results": {"r²SCAN": {"specific_resistance_fOhm_m2": 0.881, "conductance_per_fOhm_m2": 0.592, "perfect_crystal's_ballistic_conductance_per_fOhm_m2": 1.24, "percent_of_channels_reflected": 52.1, "program's_estimate_of_the_k_sum's_error_in_the_conductance_percent": 0.7}, "PBEsol": {"specific_resistance_fOhm_m2": 0.855, "conductance_per_fOhm_m2": 0.6004, "perfect_crystal's_ballistic_conductance_per_fOhm_m2": 1.23, "percent_of_channels_reflected": 51.3, "program's_estimate_of_the_k_sum's_error_in_the_conductance_percent": 0.7}, "LAK": {"specific_resistance_fOhm_m2": 0.891, "conductance_per_fOhm_m2": 0.5893, "perfect_crystal's_ballistic_conductance_per_fOhm_m2": 1.24, "percent_of_channels_reflected": 52.5, "program's_estimate_of_the_k_sum's_error_in_the_conductance_percent": 0.8}}, "range_across_methods_as_percent_of_their_mean": 4.1, "resistivity_that_one_such_boundary_across_a_line_every_10_nm_would_add_uOhm_cm": {"r²SCAN": 8.81, "PBEsol": 8.55, "LAK": 8.91}, "copper_calculated_likewise": {"boundary": "Σ5 (210)[001] symmetric tilt boundary", "specific_resistance_fOhm_m2": {"r²SCAN": 0.142, "PBEsol": 0.14, "LAK": 0.146}, "this_boundary's_over_that": {"r²SCAN": 6.2, "PBEsol": 6.1, "LAK": 6.1}}, "the_boundary": {"about": "In r²SCAN, for the clean boundary in the periodic bicrystal. A bond joins unlike atoms within 2.64 Å. An atom is disturbed if its neighbours lie, as a root mean square, over a tenth of the shortest bond from their places in either grain.", "lattice_constants_A": [4.232, 4.232, 4.232], "energy_J_m2": 2.169, "excess_volume_A3_per_A2": 0.52, "repeat's_area_A2": 52.2, "the_boundary's_plane_is": "a glide plane", "disturbed_atoms_per_nm2": 49.8, "net_bonds_missing_per_nm2": 15.3, "shortest_distances_A": {"bicrystal": {"N–N": 2.65, "N–Ti": 1.96, "Ti–Ti": 2.74}, "bulk": {"N–N": 2.99, "N–Ti": 2.12, "Ti–Ti": 2.99}}}, "its_electrons": {"method": "r²SCAN", "percent_reflected_at_0.15_eV_below_the_Fermi_level_at_it_and_0.15_eV_above": [53, 52, 52], "least_and_most_Bader_charge_e": {"between_the_crystals": {"N": [-1.86, -1.69], "Ti": [1.61, 1.89]}, "in_the_lower_crystal": {"N": -1.83, "Ti": 1.83}}}, "structure": {"repeat_in_the_plane_A": [[4.2322, 0.0, 0.0], [0.0, 12.3388, 0.0]], "lower_crystal": {"fills_the_heights_below_A": 3.16, "vectors_A": [[-4.2322, 0.0, 0.0], [0.0, -12.3388, 0.0], [2.1161, -4.7178, 0.3629]], "atoms_A": [["Ti", 1.058, 12.339, 2.979], ["N", 3.174, 11.613, 5.882]]}, "atoms_between_A": [["N", 1.058, 7.618, 3.342], ["Ti", 3.174, 7.626, 3.357], ["N", 3.174, 2.906, 3.7], ["Ti", 1.058, 2.917, 3.707], ["N", 1.058, 10.523, 4.064], ["Ti", 3.174, 10.524, 4.062], ["N", 3.174, 5.815, 4.438], ["Ti", 1.058, 5.819, 4.441], ["N", 1.058, 1.101, 4.783], ["Ti", 3.174, 1.084, 4.78], ["N", 3.174, 8.717, 5.172], ["Ti", 1.058, 8.702, 5.161], ["N", 1.058, 4.005, 5.518], ["Ti", 3.174, 3.996, 5.496], ["N", 3.174, 11.62, 5.878], ["Ti", 1.058, 11.614, 5.853], ["N", 1.058, 6.912, 6.269], ["Ti", 3.174, 6.899, 6.281], ["N", 3.174, 2.176, 6.571], ["Ti", 1.058, 2.183, 6.611], ["N", 1.058, 9.782, 6.968], ["Ti", 3.174, 9.824, 6.974], ["Ti", 1.058, 5.108, 7.311], ["N", 3.174, 5.1, 7.352], ["Ti", 3.174, 0.393, 7.686], ["N", 1.058, 0.377, 7.69], ["N", 3.174, 7.962, 8.096], ["Ti", 1.058, 7.937, 8.142], ["Ti", 3.174, 3.255, 8.373], ["N", 1.058, 3.255, 8.387], ["Ti", 1.058, 10.905, 8.714], ["N", 3.174, 10.919, 8.76], ["N", 1.058, 6.196, 9.266], ["Ti", 3.174, 6.188, 9.386], ["N", 3.174, 1.499, 9.535], ["Ti", 1.058, 1.458, 9.582], ["Ti", 3.174, 9.088, 9.858], ["N", 1.058, 9.07, 9.891], ["Ti", 1.058, 4.335, 10.043], ["N", 3.174, 4.327, 10.107], ["Ti", 3.174, 11.973, 10.49], ["N", 1.058, 12.066, 10.618], ["Ti", 1.058, 7.425, 11.153], ["N", 3.174, 7.358, 11.195], ["N", 1.058, 2.603, 11.353], ["Ti", 3.174, 2.669, 11.379], ["Ti", 1.058, 10.304, 11.472], ["N", 3.174, 10.289, 11.515], ["N", 3.174, 4.12, 12.74], ["Ti", 1.058, 4.135, 12.783], ["Ti", 3.174, 8.838, 12.876], ["N", 1.058, 8.772, 12.902], ["N", 3.174, 1.189, 13.06], ["Ti", 1.058, 1.256, 13.102], ["N", 1.058, 5.896, 13.637], ["Ti", 3.174, 5.803, 13.765], ["N", 3.174, 10.496, 14.148], ["Ti", 1.058, 10.505, 14.212], ["N", 1.058, 2.9, 14.364], ["Ti", 3.174, 2.919, 14.397], ["Ti", 1.058, 7.627, 14.673], ["N", 3.174, 7.668, 14.72], ["Ti", 3.174, 0.019, 14.869], ["N", 1.058, 0.026, 14.99], ["N", 3.174, 4.749, 15.495], ["Ti", 1.058, 4.736, 15.542], ["N", 1.058, 9.424, 15.869], ["Ti", 3.174, 9.424, 15.882], ["Ti", 1.058, 1.768, 16.113], ["N", 3.174, 1.793, 16.159], ["N", 1.058, 6.546, 16.565], ["Ti", 3.174, 6.563, 16.569], ["N", 3.174, 11.269, 16.903], ["Ti", 1.058, 11.278, 16.944], ["Ti", 3.174, 3.655, 17.281], ["N", 1.058, 3.613, 17.287], ["Ti", 1.058, 8.353, 17.644], ["N", 3.174, 8.346, 17.684], ["Ti", 3.174, 0.729, 17.975], ["N", 1.058, 0.743, 17.986], ["N", 3.174, 5.451, 18.377], ["Ti", 1.058, 5.445, 18.402], ["N", 1.058, 10.175, 18.737], ["Ti", 3.174, 10.166, 18.759], ["N", 3.174, 2.548, 19.083], ["Ti", 1.058, 2.533, 19.094], ["N", 1.058, 7.27, 19.472], ["Ti", 3.174, 7.253, 19.475], ["N", 3.174, 11.984, 19.817], ["Ti", 1.058, 11.988, 19.814], ["N", 1.058, 4.353, 20.191], ["Ti", 3.174, 4.355, 20.193], ["N", 3.174, 9.075, 20.555], ["Ti", 1.058, 9.086, 20.548], ["N", 1.058, 1.449, 20.914], ["Ti", 3.174, 1.456, 20.898]], "upper_crystal": {"fills_the_heights_above_A": 21.095, "vectors_A": [[4.2322, 0.0, 0.0], [0.0, 12.3388, 0.0], [-2.1161, 4.7178, 0.3629]], "atoms_A": [["Ti", 3.174, 0.0, 15.107], ["N", 1.058, 0.726, 18.01]]}}, "notes_on_the_results": {"doubts": ["In the transmission's longer slab r²SCAN leaves a force of 0.20 eV/Å on a relaxed atom."]}, "run_times": ["r²SCAN relaxation between two leads, in our DFT code (172 atoms): 355 s on 32 vCPUs (AMD EPYC 9755).", "r²SCAN transmission in our DFT code (260 atoms): 108 s on one H100.", "PBEsol transmission in our DFT code (260 atoms): 93 s on one H100.", "LAK transmission in our DFT code (260 atoms): 117 s on one H100."]}